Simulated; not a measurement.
{"formula": "Ca2ScZrBi4", "space_group": "P2/m", "property": "relaxed structure and formation energy", "method": {"name": "r²SCAN+rVV10", "program": "dft"}, "notes": ["A learned potential took the relaxation's first steps, and DFT finished it. No distortion of lower symmetry was looked for, except any that an order of spins or orbitals brings, so the crystal may be unstable against one.", "The values with spin–orbit coupling rest on a further run, with no atom moved. All the others leave it out.", "The hull is built from a list of measured and predicted phases of these elements, in the same method. Most of those were relaxed by a learned potential and then loosely by DFT, which in a few left the potential's cell as it was.", "In our tests the cohesive energies of 22 transition metals missed by 0.4 eV per atom on average, and a compound carries its elements' errors in proportion.", "Without spin–orbit coupling, which lowers free atoms of Tl, Pb, Bi and Po, the cohesive energy is too high.", "The states at the Fermi level are averaged over about 0.1 eV.", "A label such as Ca1 counts that element's sites, in the structure's order.", "Our list of phases has no other structure of this formula, so none was compared."], "structure": {"cell": {"a": 7.462, "b": 4.298, "c": 7.832, "beta": 108.42}, "sites": [["Ca", "1a", 0, 0, 0], ["Ca", "1e", 0.5, 0.5, 0], ["Sc", "1f", 0, 0.5, 0.5], ["Zr", "1g", 0.5, 0, 0.5], ["Bi", "2m", 0.2432, 0, 0.7272], ["Bi", "2n", 0.2578, 0.5, 0.2725]], "relaxed_in": "r²SCAN+rVV10", "before_relaxation": {"source": "a calculated one from the Alexandria database", "space_group": "P2/m", "cell": {"a": 7.512, "b": 4.317, "c": 7.956, "beta": 108.15}, "sites": [["Ca", "1a", 0, 0, 0], ["Ca", "1e", 0.5, 0.5, 0], ["Sc", "1f", 0, 0.5, 0.5], ["Zr", "1g", 0.5, 0, 0.5], ["Bi", "2m", 0.2429, 0, 0.7265], ["Bi", "2n", 0.2584, 0.5, 0.273]]}}, "values": {"formation_energy_eV_per_atom": -0.803, "energy_above_hull_meV_per_atom": 16, "cohesive_energy_eV_per_atom": 3.9, "band_gap_eV": 0.0, "states_at_fermi_level_per_eV_per_atom": 0.26, "unenhanced_sommerfeld_coefficient_mJ_per_K2_per_mol_of_atoms": 0.62, "density_g_per_cm3": 7.33, "volume_Å3_per_atom": 29.79, "magnetic_order": "none", "formation_energy_with_spin_orbit_eV_per_atom": -0.807, "band_gap_with_spin_orbit_eV": 0.0, "states_at_fermi_level_with_spin_orbit_per_eV_per_atom": 0.25, "dimensions_of_bonding": 3, "is_polar": false, "nearest_neighbours_Å": {"Zr–Bi": 3.0, "Sc–Bi": 3.01, "Ca–Bi": 3.2}, "neighbours": {"Ca1": "6 Bi at 3.21 Å [octahedron, angles 84 to 96°]", "Ca2": "6 Bi at 3.20 Å [octahedron, angles 84 to 96°]", "Sc": "6 Bi at 3.01 Å [octahedron]", "Zr": "6 Bi at 3.00 Å [octahedron]", "Bi1": "1 Zr at 3.00 Å, 2 Sc at 3.01 Å and 3 Ca (2 at 3.20 and 1 at 3.21 Å)", "Bi2": "2 Zr at 3.00 Å, 1 Sc at 3.01 Å and 3 Ca (1 at 3.20 and 2 at 3.21 Å)"}, "lowest_mixture_of_other_formulas": [{"formula": "CaZrBi2", "space_group": "R-3m", "share_of_atoms": 0.45, "formation_energy_eV_per_atom": -0.737, "structure_is_by_analogy": true}, {"formula": "Ca11Bi10", "space_group": "I4/mmm", "share_of_atoms": 0.263, "formation_energy_eV_per_atom": -0.98, "structure_is_from": "the Materials Project"}, {"formula": "ScBi", "space_group": "P6_3/mmc", "share_of_atoms": 0.25, "formation_energy_eV_per_atom": -0.864, "structure_is_from": "our own calculations"}, {"formula": "ZrBi2", "space_group": "Pnnm", "share_of_atoms": 0.037, "formation_energy_eV_per_atom": -0.387, "structure_is_from": "the Materials Project"}], "energy_above_that_mixture_meV_per_atom": 16}, "notes_on_the_results": {"notes": ["The formation energy is relative to fcc Ca, hcp Sc (ferromagnetic in r²SCAN+rVV10, unlike the real metal; the moments lower that metal by about 40 meV per Sc atom), ω-Zr (lower in r²SCAN+rVV10 than its usual form) and rhombohedral Bi.", "No moments survive from a start with parallel spins."], "on_the_method": {"known_error": "On compounds with a large volume per atom in our tests, it missed measured formation enthalpies by 0.06 eV per atom and volumes by 1.7% on average. Its competing phases and elements may have used any of our builds. Put on one zero, their energies agreed within 0.13 meV per atom in nine of ten, but about one magnetic run in fifty ended in another state."}}, "run_times": {"relaxation_and_ground_state": ["The learned potential PET-MAD, first guess at the structure, which DFT may not use (8 atoms): 14 s on 4 vCPUs (AMD EPYC).", "r²SCAN+rVV10 single point, 2 runs (8 atoms): 11 s (140 k-points, light settings) and 15 s (36 k-points, spin-polarised) on 4 vCPUs (AMD EPYC).", "r²SCAN+rVV10 single point, 2 runs (8 atoms): 10 s (140 k-points, spin-polarised, light settings) and 11 s (384 k-points) on 16 vCPUs (AMD EPYC).", "r²SCAN+rVV10 relaxation (8 atoms, 168 k-points, 4 steps): 13 s on 16 vCPUs (AMD EPYC).", "r²SCAN+rVV10 single point with band energies (8 atoms, 200 k-points, bands at 281 k-points): 9 s on 16 vCPUs (AMD EPYC).", "r²SCAN+rVV10 single point with density of states (8 atoms, 80 k-points, 640-point k-mesh for the density of states): 11 s on 16 vCPUs (AMD EPYC).", "r²SCAN+rVV10+SOC single point with density of states (8 atoms, 80 k-points, 640-point k-mesh for the density of states): 34 s on 16 vCPUs (AMD EPYC).", "Together these used 26 vCPU-minutes."]}}